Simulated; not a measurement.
{"formula": "CuRh2F11", "space_group": "Iba2", "property": "Bader charges", "method": {"name": "r²SCAN+U+rVV10 (U = 3 eV on Cu), with Bader's analysis of the density", "program": "our DFT code", "known_error": "In our tests on over 100 crystals, our DFT code's and VASP's mean charges of an element differed by 0.01 e in the median, and by about 0.3 e at most, in perchlorates, where our DFT code's match a calculation with all the electrons."}, "notes": ["Sites are numbered by element in the order of the structure's list, and are given only where an element's atoms differ by 0.05 e or more.", "A Bader charge is not an oxidation state: in a salt it's usually smaller, and in an alloy it also counts how the atoms share the space.", "Our own script averages the atoms' charges, and gives any maximum of the density on a bond between two like atoms of a non-metal or metalloid to those atoms.", "The remaining notes are on the crystal's structure and ground state.", "r²SCAN+U+rVV10 can choose the wrong magnetic order, or give one to a crystal that really has none.", "Where Cu is beyond divalent, the gap and the moments can be false: r²SCAN with a U gave both to LaCuO₃, whose films are paramagnetic metals (Wang et al., arXiv:2504.07369, 2025).", "With a U, an order of the d orbitals can distort a crystal far more than it really does."], "caution": "The crystal's structure or ground state is in some doubt; see the notes after the results.", "values": {"mean_charges_e": {"Cu": 1.48, "Rh": 2.14, "F": -0.52}, "charges_of_unlike_sites_e": {"F1": -0.54, "F2": -0.44, "F3": -0.44, "F4": -0.52, "F5": -0.63, "F6": -0.58}, "mean_basin_volumes_Å3": {"Cu": 10.1, "Rh": 10.2, "F": 14.2}}, "structure": {"cell": {"a": 7.341, "b": 10.914, "c": 9.564}, "sites": [["Cu", "4a", 0, 0, 0], ["Rh", "8c", 0.1908, 0.403, 0.2031], ["F", "4b", 0, 0.5, 0.2996], ["F", "8c", 0.0454, 0.3845, 0.0497], ["F", "8c", 0.1039, 0.2648, 0.2874], ["F", "8c", 0.1237, 0.1763, 0.603], ["F", "8c", 0.1463, 0.0755, 0.8621], ["F", "8c", 0.1919, 0.0477, 0.1299]], "relaxed_in": "r²SCAN+U+rVV10 (U = 3 eV on Cu)", "starting_structure": "a calculated one from the Alexandria database"}, "ground_state": {"method": "r²SCAN+U+rVV10", "program": "our DFT code", "energy_above_hull_meV_per_atom": 67, "magnetic_order": "ferromagnetic", "kind_of_order_is_decided_in_this_method": false}, "notes_on_the_results": {"notes": ["The basins leave out 3% of the cell, where the density is under 0.001 electrons per bohr³.", "The remaining notes are on the crystal's structure and ground state.", "The crystal's relaxation began in space group Ibam with 28 atoms in the primitive cell, and didn't keep that symmetry.", "The magnetic order is undecided, since the lowest states are too close to rank with confidence.", "The crystal has moments on Rh, which has no U, and in our tests on such compounds so narrow a gap in r²SCAN+U+rVV10 was typically a seventh of HSE06's.", "The ground state leaves out spin–orbit coupling, which is strong on Rh, and can change or remove the moments, and with them the order and any gap."]}, "run_times": {"this_property": ["Our DFT code, r²SCAN+U+rVV10 single point with Bader charges (56 atoms, 128 k-points, spin-polarised): 10 min on 16 vCPUs (AMD EPYC)."]}}